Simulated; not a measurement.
{"reaction": "[Cu(OtBu)]2 → 2 Cu(OtBu)", "what": "Splitting the dimer of (tert-butoxo)copper, in the gas", "ligands": {"OtBu": "tert-butoxo"}, "about": "Each species is calculated as one uncharged molecule in vacuum, in its lowest form found, whatever its form in a real solid, liquid or vapour. Molecules are chosen to fill series, and some have never been made.", "series": ["Splitting the dimer of M(OtBu), in the gas", "Splitting the dimer of CuZ, in the gas"], "method": {"program": "The DFT code, in Gaussian basis sets, with all electrons and scalar relativity (X2C).", "structures": "Shapes, conformers and spins were searched with the learned potential OrbMol-v2. The lowest few of each spin were then relaxed in PBE0-D3(BJ), which also gave the harmonic vibrations. That used x2c-TZVPPall on C and H, and the energies' basis on other atoms.", "energies": "Single points on those structures, each with a search for lower electronic states, in x2c-TZVPPall (quadruple zeta from K on) with added diffuse functions, and with no counterpoise correction. Open shells are unrestricted, and so is a singlet where that lowers it. Each species has the spin that is lowest in ωB97M-V, which is the main method. ωB97M(2) is a double hybrid. Its second-order term can fail badly for a partly filled d shell, above all in the first row.", "CCSD(T)": "On restricted Hartree–Fock orbitals, in x2c-TZVPPall, plus MP2's change on going to x2c-QZVPPall with added diffuse functions. Hf to Hg instead have cc-pwCVTZ-PP and cc-pwCVQZ-PP, with core potentials. The valence is correlated, with any shells just under it, and the rest is frozen. It isn't extrapolated to a complete basis.", "thermal_terms": "An ideal gas at 1 bar, of rigid rotors with PBE0-D3(BJ)'s unscaled harmonic vibrations. The entropy of modes under about 100 cm⁻¹ is damped by Grimme's formula. Only one conformer counts, so entropies and free energies of floppy molecules are rough. All the methods share these terms, and the spin–orbit shift.", "charges_and_bond_orders": "Intrinsic charges and spin populations come from the DFT code's own form of intrinsic atomic orbitals, and bond orders are Wiberg–Mayer indices in similar orbitals.", "spin_orbit_coupling": "Only degenerate radicals' first-order lowering is counted, from their PBE0 orbitals, or for a free atom from the DFT code's built-in PBE atom."}, "check_against_measurements": "This reaction counts as unchecked, as the check had too few cases like it. On 20 measured enthalpies of splitting dimers (halides of Li, Na, K, Al, Ga, In, Sn and Fe, and Al2Me6), ωB97M-V is off by a mean of 5 kJ/mol (3.1%), and passes the marks that were set beforehand.", "check_of_the_search": "Of 139 random reactions that were searched again, with 2.5 times the effort and other random starts, 0 of 263 species and 2 of 32 saddles came out over 4 kJ/mol lower. The largest fall in a barrier was 41 kJ/mol (13%). The reaction enthalpies moved by a mean of 0.1 kJ/mol (0.04%). That leaves out 1 whose repeat hadn't ended.", "doubts": ["Some of these results are doubtful; see the notes after them."], "products_less_reactants": {"enthalpy_at_298_K_kJ_per_mol": {"ωB97M-V": 222.1, "PBE0-D3(BJ)": 224.5, "r²SCAN-D4": 249.2, "ωB97M(2)": 250.4, "CCSD(T)": 257.0}, "agreement": "The 5 values agree on its sign. They span 35 kJ/mol, or 16% of ωB97M-V's.", "its_parts_kJ_per_mol": {"ωB97M-V electronic energy": 225.1, "spin–orbit shift": 0.0, "PBE0-D3(BJ) zero-point energy": -3.1, "heating to 298 K": 0.1}, "PBE0-D3(BJ)_entropy_at_298_K_J_per_mol_K": 190, "ωB97M-V_Gibbs_energy_at_1_bar_kJ_per_mol": {"298 K": 165, "500 K": 125, "700 K": 86}, "D3(BJ)_dispersion's_part_of_PBE0's_value_kJ_per_mol": 21.0}, "ceilings_on_the_rate": {"method": "A rough ceiling, as no path was searched: the equilibrium constant, times the rate at which the two products would rejoin if every collision of hard spheres 5 Å across did so, and at most kT/h. A barrier to rejoining, a change of spin or the need to line up makes the real rate lower, perhaps by powers of ten. It's the forward rate alone, in the high-pressure limit, so a small molecule at a reactor's pressure can be far slower, and a surface far faster. The rates aren't checked against measurements, and an error of 10 kJ/mol changes one 8-fold at 300 °C. The methods share their entropies, whose error can be tenfold too, and isn't in the spread.", "200 °C": {"log10_of_the_rate_per_s": {"ωB97M-V": -5.0, "PBE0-D3(BJ)": -5.3, "r²SCAN-D4": -8.0, "ωB97M(2)": -8.2, "CCSD(T)": -8.9}, "spread_across_methods_in_powers_of_ten": 3.9, "in_ωB97M-V": {"set_by": "the products' parting", "ΔH_kJ_per_mol": 220, "log10_of_the_prefactor_of_exp(−ΔH/RT)_per_s": 19.2}}, "300 °C": {"log10_of_the_rate_per_s": {"ωB97M-V": -0.8, "PBE0-D3(BJ)": -1.0, "r²SCAN-D4": -3.2, "ωB97M(2)": -3.3, "CCSD(T)": -3.9}, "spread_across_methods_in_powers_of_ten": 3.2, "in_ωB97M-V": {"set_by": "the products' parting", "ΔH_kJ_per_mol": 218, "log10_of_the_prefactor_of_exp(−ΔH/RT)_per_s": 19.1}}, "400 °C": {"log10_of_the_rate_per_s": {"ωB97M-V": 2.2, "PBE0-D3(BJ)": 2.0, "r²SCAN-D4": 0.1, "ωB97M(2)": 0.0, "CCSD(T)": -0.5}, "spread_across_methods_in_powers_of_ten": 2.7, "in_ωB97M-V": {"set_by": "the products' parting", "ΔH_kJ_per_mol": 216, "log10_of_the_prefactor_of_exp(−ΔH/RT)_per_s": 19.0}}}, "species": [{"species": "[Cu(OtBu)]2", "name": "(tert-butoxo)copper dimer", "formula": "C8H18Cu2O2", "spin": "singlet", "spins_tried": ["singlet", "quintet"], "starts_relaxed": {"by the learned potential": 70, "by DFT, until clearly higher": 6}, "in_PBE0-D3(BJ)": {"bonds_to_the_centre": [{"ligand": "OtBu", "count": 1, "distances_Å": {"Cu–O": 1.805}, "bond_order": 0.44, "relaxed_force_constant_N_per_m": 252, "ligand's_intrinsic_charge_e": -0.68}, {"ligand": "OtBu", "count": 1, "binds": "bridging", "distances_Å": {"Cu–O": [1.887, 1.902]}, "sum_of_those_bonds'_orders": 0.71, "ligand's_intrinsic_charge_e": -0.59}], "angles_degrees": {"O–Cu–O": [150]}, "distance_between_the_centres_Å": 2.324, "bond_order_between_the_centres": 0.09, "centre's_charge_e": {"intrinsic": 0.59, "Bader": 0.59}, "dipole_moment_D": 3.99, "highest_filled_level_eV": -5.65, "orbital_gap_eV": 4.18, "zero_point_energy_kJ_per_mol": 657.0, "entropy_at_298_K_J_per_mol_K": 538, "strongest_harmonic_infrared_bands_[cm⁻¹,km/mol]": [[982, 90], [1215, 199], [2642, 76], [3100, 73], [3138, 76]], "atoms_Å": "Cu 0.000 0.000 0.000; C -0.719 1.726 3.580; C 0.175 1.421 2.376; C 1.181 0.321 2.833; C 0.978 2.665 1.994; O -0.648 1.028 1.335; H -1.257 0.826 3.883; H -0.155 2.110 4.434; H -1.457 2.471 3.282; H 1.569 0.475 3.843; H 2.131 0.380 2.216; H 0.678 -0.662 2.840; H 1.627 3.011 2.803; H 1.594 2.447 1.117; H 0.291 3.468 1.728; Cu 1.805 -0.935 1.126; C 2.820 -2.606 -1.778; C 1.942 -1.363 -1.781; C 0.979 -1.394 -2.958; C 2.801 -0.108 -1.836; O 1.165 -1.381 -0.593; H 2.202 -3.502 -1.707; H 3.424 -2.669 -2.685; H 3.497 -2.587 -0.919; H 1.516 -1.421 -3.908; H 0.344 -0.505 -2.946; H 0.337 -2.274 -2.893; H 3.398 -0.069 -2.749; H 2.171 0.784 -1.796; H 3.488 -0.081 -0.983"}}, {"species": "Cu(OtBu)", "name": "(tert-butoxo)copper", "formula": "C4H9CuO", "spin": "singlet", "spins_tried": ["singlet", "triplet"], "starts_relaxed": {"by the learned potential": 30, "by DFT, until clearly higher": 3}, "in_PBE0-D3(BJ)": {"bonds_to_the_centre": [{"ligand": "OtBu", "count": 1, "distances_Å": {"Cu–O": 1.772}, "bond_order": 0.68, "relaxed_force_constant_N_per_m": 282, "ligand's_intrinsic_charge_e": -0.59}], "centre's_charge_e": {"intrinsic": 0.59, "Bader": 0.56}, "dipole_moment_D": 3.19, "highest_filled_level_eV": -6.35, "orbital_gap_eV": 3.82, "zero_point_energy_kJ_per_mol": 327.0, "entropy_at_298_K_J_per_mol_K": 364, "strongest_harmonic_infrared_bands_[cm⁻¹,km/mol]": [[986, 51], [1220, 99], [3024, 52], [3099, 84], [3130, 65]], "atoms_Å": "Cu 0.000 0.000 0.000; C -1.489 0.787 -2.745; C -0.356 1.646 -2.191; C -0.627 3.118 -2.501; C 0.971 1.225 -2.816; O -0.299 1.557 -0.791; H -1.296 -0.269 -2.529; H -2.432 1.065 -2.273; H -1.592 0.898 -3.827; H -1.567 3.426 -2.041; H -0.689 3.290 -3.577; H 0.173 3.736 -2.091; H 0.969 1.354 -3.902; H 1.166 0.169 -2.600; H 1.786 1.816 -2.395"}}], "notes_on_the_results": {"doubts": ["ωB97M-V's reaction energy is 35 kJ/mol below CCSD(T)'s 260 (both electronic), so the main value is unsure."], "remarks": ["The dimer is bridged by 1 OtBu."]}, "run_times": ["search over shapes, conformers and spins, with the learned potential OrbMol-v2, 2 runs (15 to 30 atoms): 44 to 362 s each on 4 vCPUs (AMD EPYC).", "PBE0-D3(BJ) relaxations and vibrations, in the DFT code (30 atoms): 925 s on 32 vCPUs (AMD EPYC).", "single points in four functionals, with PBE0's charges and bond orders, in the DFT code (30 atoms): 307 s on 16 vCPUs (AMD EPYC).", "PBE0-D3(BJ) relaxations and vibrations, in the DFT code (15 atoms): 302 s on 8 vCPUs (AMD EPYC).", "single points in four functionals, with PBE0's charges and bond orders, in the DFT code (15 atoms): 416 s on 8 vCPUs (AMD EPYC).", "CCSD(T) in a triple-zeta basis, and MP2 in a quadruple-zeta one, in the DFT code (30 atoms): 67 s on one H200.", "CCSD(T) in a triple-zeta basis, and MP2 in a quadruple-zeta one, in the DFT code (15 atoms): 184 s on 16 vCPUs (AMD EPYC)."]}